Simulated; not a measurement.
{"what": "Modifying a surface, as before an etch: added Br, on bare Ir(100)", "coverage": "4 Br atoms in the cell, which is 3.4 per nm², or 1/4 for each (1×1) cell of the unreconstructed face", "series": "The coverage changes, through 1, 4, 8, 12 and 16 in the cell.", "method": "Plane-wave PAW DFT in our DFT code, with a smooth cutoff centred on 570 eV, a Γ-centred 3×3 mesh, a dipole correction, and Gaussian smearing of 0.2 eV, extrapolated to zero. Slabs and gases were relaxed in r²SCAN+rVV10. RPBE and rev-vdW-DF2 are single points on the r²SCAN+rVV10 structures and lattice, and of those only rev-vdW-DF2 has dispersion. The cell keeps the untreated lattice, so a modified layer can be strained. Energies have no zero-point, thermal or spin–orbit terms, and none is a barrier. Each slab's energy had a search for lower electronic states, spin-polarised ones included. Each gas is the lowest of a few shapes, in each functional's own lowest spin, which needn't be the measured ground state.", "starting_surface": "Ir₈₀, over 117.6 Å². The slab was cut from the bulk crystal, with 5 atomic layers. The lowest 2 are held at the bulk's places. It lacks any reconstruction that needs a larger cell or another number of atoms, which the real clean face can have.", "search": "Basin hopping with short anneals, on the learned potentials PET-MAD-XS and PET-MAD-S (1.6), which have no spin, tried 10,174 structures, with the added atoms on the surface, in its bonds and beneath it. From the lowest, 200 more were tried on another learned potential. The lowest structures with other added elements were also tried here, first on a learned potential. The surface's own atoms could move, but none was added or lost. A structure didn't count if a molecule had come off, if two like added atoms had bonded, if one lay among the held atoms, or if it stood over 6 Å above the starting top. DFT calculated 21 of them and relaxed 13, with PET-MAD-S choosing the optimiser's steps. DFT ranked them without spin, apart from the few that had a search for lower states. The lowest in this cell needn't be the real surface's form, nor one that it can reach.", "known_errors": "This kind's check against measurements passed for structures, and missed for energies and levels. In r²SCAN+rVV10, 25 bond lengths of adatoms on metals, Si and Ge were off by a mean 1.3% (0.03 Å), and the commonest site was right in all 30 layers, though for I on Ni(100) the lowest structure was a rebuilt one, and not the measured overlayer. It overbound H, O, Cl and I on metals by a mean 12% of the bond to the free atom (0.41 eV in 14 cases, against a mark of 8%), and by 28% in the four with a halogen. On those 14, rev-vdW-DF2 erred by 12% and RPBE by 5%. They take the lowest calculated coverage, which can be below the measured one. In r²SCAN+rVV10, eight changes of a work function, ionisation energy or electron affinity were off by a mean 38% (0.51 eV, against a mark of 25%), and 11 of 12 measured signs were right. The largest error was 87% (2.6 eV), for O on diamond, where the search found a rebuilt layer that the real surface needn't have. Against nine measured enthalpies of reactions among main-group gases, the bare electronic energies were off by a mean 2% (0.16 eV) in r²SCAN+rVV10, 8% in RPBE, 5% in rev-vdW-DF2 and 2% in HSE06. Against four of tungsten's fluorides, which also lack spin–orbit coupling, r²SCAN+rVV10 overbound by a mean 7% (0.9 eV). Removal energies haven't been checked against measurements, and aren't etch rates. They can jump by several eV between coverages, with how well the hole heals. Of about 1,600 whose remaining atoms another calculation also reached, a fifth were over 10% lower with the rest in its lowest known form. RPBE's removal energies can be far below the others'. In one test each on Si, TiN and HfO₂, relaxing the slabs in RPBE at its own volume raised them by 1, 5 and 19% (up to 0.65 eV), which closed under a fifth of that difference. A second search, twice as hard and from another seed, ended over 0.05 eV a cell above or below the first in 3 of 78 plain overlayers, and in 33 of 76 rebuilt layers. Those 33 differed by a median 3% of the mean reaction energy (0.04 eV), and four by over 10%. On the same structures and one k-point, VASP differed from our DFT code by a mean 0.7% in both 173 reaction energies (0.01 eV) and 100 removal energies (0.03 eV).", "lowest_structure_in_r²SCAN+rVV10": "The added atoms lie on the surface, and break none of its back bonds.", "reaction_energies_eV (negative is downhill)": [{"reaction": "1/2 Br₂(g) → Br(surface)", "mean_from_the_starting_surface": {"r²SCAN+rVV10": -2.3, "RPBE": -1.48, "rev-vdW-DF2": -2.01}, "methods_on_its_sign": "they agree", "mean_from_1_to_4_in_the_cell": {"r²SCAN+rVV10": -2.28, "RPBE": -1.49, "rev-vdW-DF2": -2.0}}, {"reaction": "Br(g) → Br(surface)", "mean_from_the_starting_surface": {"r²SCAN+rVV10": -3.47, "RPBE": -2.6, "rev-vdW-DF2": -3.25}, "methods_on_its_sign": "they agree"}, {"reaction": "HBr(g) → Br(surface) + 1/2 H₂(g)", "mean_from_the_starting_surface": {"r²SCAN+rVV10": -1.77, "RPBE": -1.01, "rev-vdW-DF2": -1.56}, "methods_on_its_sign": "they agree"}], "taking_off_an_atom": {"about": "The energy to take one atom of the surface into the gas, alone or with ligands from within 5 Å. PET-MAD-S ranked up to 12 unlike atoms that have enough within that reach, mostly with only their own and the nearest others, and DFT relaxed what the easiest of those left behind. That had no further search, so each value is an upper bound on its reaction's energy in this cell. A lone atom was taken from a modified site. Bonds and moves are net changes, since a like atom can drop into the hole. Only these products were tried.", "from_this_surface": [{"leaves_as": "Ir(g)", "its_unpaired_electrons_in_r²SCAN+rVV10": 3, "energy_eV": {"r²SCAN+rVV10": 7.79, "RPBE": 6.49, "rev-vdW-DF2": 7.9}, "methods_on_the_sign": "they agree", "bonds_cut": {"Ir–Ir": 8, "Ir–Br": 1}, "atoms_tried": 4, "largest_move_of_the_rest_Å": 0.3}, {"leaves_as": "IrBr₃(g)", "its_unpaired_electrons_in_r²SCAN+rVV10": 2, "energy_eV": {"r²SCAN+rVV10": 8.65, "RPBE": 5.76, "rev-vdW-DF2": 8.04}, "methods_on_the_sign": "they agree", "bonds_cut": {"Ir–Ir": 8, "Ir–Br": 6}, "its_ligands": "It had none of its 3 ligands, and took 3 from other atoms.", "atoms_tried": 5, "largest_move_of_the_rest_Å": 0.15, "with_the_rest_in_its_lowest_known_form": {"about": "Another calculation reached a lower structure of the remaining atoms, by taking Ir off the surface with added Br (1 in the cell), in another structure of that surface. Getting there from this one may take several hops, which weren't calculated.", "energy_eV": {"r²SCAN+rVV10": 8.3, "RPBE": 5.38, "rev-vdW-DF2": 7.68}}}], "from_the_starting_surface": [{"leaves_as": "Ir(g)", "its_unpaired_electrons_in_r²SCAN+rVV10": 3, "energy_eV": {"r²SCAN+rVV10": 8.32, "RPBE": 7.08, "rev-vdW-DF2": 8.44}, "methods_on_the_sign": "they agree", "bonds_cut": {"Ir–Ir": 8}, "atoms_tried": 1, "largest_move_of_the_rest_Å": 0.06}]}, "the_modified_layer": {"about": "All in r²SCAN+rVV10, as means over each group. For the surface's own atoms, two numbers are the values before and after the modification. Bonds are judged by distance. A back bond joins two of the starting surface's atoms, other than H and terminal groups, and counts as broken once it's 25% longer or another atom has gone into it. ICOHP (more negative for a stronger covalent bond, and not a bond energy) and the bond order ICOBI come from our DFT code's own, still provisional projection, and compare only between bonds of the same elements. Bader's charges are left out where their basins are in doubt. Löwdin's depend on the projection, and show only trends.", "added_atoms": [{"atoms": "3 Br, bonded to 2 Ir", "height_over_those_Å": 2.07, "Bader_charge_e": -0.26, "Löwdin_charge_e": -0.15, "Br–Ir": {"length_Å": 2.512, "ICOHP_eV": -2.32, "ICOBI": 0.37}}, {"atoms": "1 Br, bonded to 4 Ir", "height_over_those_Å": 1.8, "Bader_charge_e": -0.22, "Löwdin_charge_e": -0.06, "Br–Ir": {"length_Å": 2.666, "ICOHP_eV": -1.41, "ICOBI": 0.22}}], "lowest_and_highest_added_atom_over_the_starting_top_Å": [1.81, 2.14], "mean_distance_to_the_nearest_like_added_atom_Å": {"Br": 4.16}, "the_surface's_atoms": [{"atoms": "10 Ir, bonded to 1 Br of the added atoms", "rise_Å": 0.04, "Bader_charge_e": [-0.06, 0.04], "change_of_Löwdin_charge_e": 0.06, "back_bonds_an_atom": {"before": 8.0, "kept": 8.0}, "kept_back_bonds": {"to": "Ir", "length_Å": [2.673, 2.696], "ICOHP_eV": [-1.62, -1.52], "ICOBI": [0.297, 0.273]}}], "broken_back_bonds_in_the_cell": 0}, "levels_eV": {"work_function_before_and_after": {"r²SCAN+rVV10": [5.73, 5.08], "RPBE": [5.4, 4.79], "rev-vdW-DF2": [5.8, 5.11]}, "its_change": {"r²SCAN+rVV10": -0.65, "RPBE": -0.62, "rev-vdW-DF2": -0.69}}, "other_structures": {"others_that_r²SCAN+rVV10_relaxed_to_within_0.01_to_0.2_eV_a_cell": 10, "some_with_other_sites_or_bonds (which needn't be the next lowest)": [{"r²SCAN+rVV10_energy_above_this_one_eV_a_cell": 0.15, "added_atoms": "3 Br bonded to 4 Ir; 1 Br bonded to 2 Ir. Broken bonds of the surface's own: 0."}, {"r²SCAN+rVV10_energy_above_this_one_eV_a_cell": 0.16, "added_atoms": "4 Br bonded to 4 Ir. Broken bonds of the surface's own: 0."}, {"r²SCAN+rVV10_energy_above_this_one_eV_a_cell": 0.41, "added_atoms": "4 Br bonded to 2 Ir. Broken bonds of the surface's own: 8. New ones: 4."}]}, "structure": {"about": "Relaxed in r²SCAN+rVV10, in Cartesian Å, and without its 32 deepest atoms.", "cell": [[10.844, 0.0, 0.0], [0.0, 10.844, 0.0], [0.0, 0.0, 27.0]], "added": ["Br 1.39 8.14 11.72", "Br 2.72 4.03 11.71", "Br 8.13 1.36 11.71", "Br 8.12 8.12 11.39"], "others": ["Ir 4.14 4.06 9.65", "Ir 1.29 4.04 9.65", "Ir 9.56 1.38 9.65", "Ir 6.70 1.37 9.65", "Ir 1.38 9.56 9.64", "Ir 1.37 6.74 9.63", "Ir 6.73 6.73 9.59", "Ir 9.51 6.73 9.59", "Ir 9.51 9.51 9.59", "Ir 6.73 9.51 9.59", "Ir 1.38 1.35 9.57", "Ir 4.05 1.34 9.57", "Ir 9.47 4.07 9.57", "Ir 6.79 4.07 9.57", "Ir 4.08 6.80 9.56", "Ir 4.07 9.49 9.56", "Ir 0.01 5.44 7.80", "Ir 10.83 10.83 7.79", "Ir 2.71 5.42 7.79", "Ir 5.42 2.71 7.78", "Ir 0.00 2.71 7.78", "Ir 5.42 5.42 7.78", "Ir 8.14 0.01 7.78", "Ir 2.71 2.72 7.78", "Ir 5.45 0.00 7.78", "Ir 8.13 2.70 7.77", "Ir 2.70 8.13 7.77", "Ir 8.13 8.13 7.77", "Ir 0.00 8.13 7.77", "Ir 2.71 10.84 7.76", "Ir 8.14 5.41 7.75", "Ir 5.42 8.13 7.75", "Ir 9.49 9.49 5.84", "Ir 1.35 6.77 5.84", "Ir 4.06 6.77 5.84", "Ir 6.78 4.06 5.84", "Ir 6.78 9.49 5.84", "Ir 1.36 1.36 5.83", "Ir 9.49 4.06 5.83", "Ir 6.78 1.35 5.83", "Ir 9.49 6.78 5.83", "Ir 4.06 9.49 5.83", "Ir 4.06 1.37 5.83", "Ir 1.35 9.49 5.83", "Ir 9.49 1.35 5.83", "Ir 1.36 4.07 5.83", "Ir 6.78 6.78 5.83", "Ir 4.06 4.06 5.82"]}, "run_times": ["r²SCAN+rVV10 relaxation of the starting surface in our DFT code, with other functionals' single points (80 atoms): 6,289 s on 16 vCPUs (Intel Xeon).", "r²SCAN+rVV10 relaxations of a gas in our DFT code, with other functionals' single points, 6 runs (1 to 4 atoms): 29 to 2,456 s each on 8 vCPUs (AMD EPYC).", "relaxations with the treatment undone, on the learned potential PET-MAD-S (1.6): 22 s on 32 vCPUs (AMD EPYC 9755).", "r²SCAN+rVV10 relaxations of the surfaces that products leave behind, in our DFT code, with other functionals' single points, 2 runs (79 to 83 atoms): 1,375 to 8,083 s each on 32 vCPUs (Intel Xeon).", "basin hopping on the learned potentials PET-MAD-XS and PET-MAD-S (1.6), 2 runs (84 atoms): 669 to 1,121 s each on 16 vCPUs (AMD EPYC, Intel Xeon).", "random changes to structures, with no calculation: 7 s on 4 vCPUs (Intel Xeon).", "relaxations with a learned potential, and not DFT, 2 runs (84 atoms): 1 to 16 s each on one shared H100.", "r²SCAN+rVV10 relaxations of a coverage's candidates in our DFT code, with other functionals' single points, 2 runs (84 atoms): 1,993 to 9,523 s each on 32 vCPUs (Intel Xeon, Intel Xeon 6975P-C)."]}